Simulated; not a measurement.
{"formula": "SrP8N14", "space_group": "Cmcm", "property": "lattice thermal conductivity", "of": {"temperature_K": 300}, "method": {"name": "the phonons' Boltzmann equation with three-phonon, four-phonon and isotope scattering, and wave-like tunnelling between branches, on forces from r²SCAN", "program": "The DFT code, phono3py 4.13 and FourPhonon 1.3, with our own scripts for the force constants", "known_error": "Our test against measurement left out runs that failed such a check."}, "notes": ["The crystal is taken as perfectly ordered, and any mixing of its elements on one kind of site, as in a solid solution, would usually lower the conductivity, and greatly if their masses differ widely.", "An element's sites are numbered in the order in which the structure lists them.", "Wavevectors q are in the reciprocal axes of the conventional cell.", "The remaining notes are on the crystal's structure and ground state.", "The gap in r²SCAN is typically 20 to 30% too narrow, by our tests."], "caution": "Some of these results are doubtful; see the notes after them.", "structure": {"cell": {"a": 8.62, "b": 5.121, "c": 24.476}, "sites": [["Sr", "4a", 0, 0, 0], ["P", "16h", 0.1658, 0.2185, 0.1889], ["P", "16h", 0.1728, 0.4739, 0.5895], ["N", "8f", 0, 0.1247, 0.1706], ["N", "8f", 0, 0.3811, 0.5759], ["N", "8g", 0.2072, 0.2499, 0.25], ["N", "16h", 0.207, 0.2387, 0.0658], ["N", "16h", 0.2069, 0.4928, 0.6587]], "relaxed_in": "r²SCAN", "starting_structure": "a calculated one from the Open Quantum Materials Database"}, "values": {"conductivity_W_per_m_K": null}, "ground_state": {"method": "r²SCAN", "program": "dft", "energy_above_hull_meV_per_atom": 0, "magnetic_order": "none"}, "notes_on_the_results": {"notes": ["The conductivity isn't settled, since the mesh of phonons is too coarse for it.", "The solution itself came to 19.3 W/(m K), as a mean over directions. That and the figures below may be far off, and count as no values. The force constants were fitted to the forces in 36 randomly displaced supercells, with Born charges found by perturbation theory with r²SCAN.", "By direction, the solution came to 23.0 W/(m K) along a, 29.2 along b and 5.63 along c.", "The heat capacity is 1.92 MJ/(m³ K). In displacements as large as classical thermal motion's, the cubic forces are 11% of the harmonic ones. The strongest bonds set that figure, which says little of a loosely held atom. Over all the modes, most of which carry little heat, the phonons' widths are on average 0.6% of their frequencies. Four-phonon collisions make 5% of the scattering of those that carry the heat.", "Half of the heat is carried by phonons below 155 cm⁻¹, and nine tenths below 372, in a spectrum that reaches 1575. Half is carried by free paths of over 36 nm, in modes that hold 4.0% of the heat capacity. Half is carried by phonons that are faster than 3.8 km/s, and half by those that live longer than 9.5 ps. These medians follow whichever modes still carry the heat, so more scattering can raise them. Those figures are of the mean over directions. In the worst one, half of the heat is carried by modes that hold 0.23% of the heat capacity, and the carriers' velocities have a median component that way of 2.8 km/s, and their lifetimes a median of 37 ps. In the best, those are 2.2%, 4.0 km/s and 8.3 ps.", "By frequency, in steps of 50 cm⁻¹ from zero, the shares of the heat are 3, 32, 10, 20, 10, 6, 6, 4 and 3%, with 5% above 450. By branch, counted from the lowest at each wavevector, the first 6 carry 13, 11, 4, 3, 3 and 2%, and the other 132 together 64%.", "These are the 8 modes with the largest shares of the heat on this mesh of 90 wavevectors, each with its number of equivalent wavevectors, its frequency, speed and lifetime, and their joint share: branch 1 at q = (0, 1/5, 1/3), ×4, 66 cm⁻¹, 5.0 km/s, 41 ps, 4.4%; branch 2 at q = (1/3, 0, 1/3), ×4, 65 cm⁻¹, 4.5 km/s, 36 ps, 3.0%; branch 2 at q = (0, 1/5, 1/3), ×4, 70 cm⁻¹, 4.2 km/s, 36 ps, 2.8%; branch 1 at q = (0, 1/5, 0), ×2, 63 cm⁻¹, 5.2 km/s, 36 ps, 2.4%; branch 5 at q = (0, 0, 1/3), ×2, 36 cm⁻¹, 7.3 km/s, 90 ps, 2.1%; branch 2 at q = (0, 1/5, 0), ×2, 68 cm⁻¹, 4.3 km/s, 44 ps, 2.0%; branch 1 at q = (1/3, 0, 1/3), ×4, 65 cm⁻¹, 3.2 km/s, 43 ps, 1.8%; branch 1 at q = (1/3, 0, 0), ×2, 60 cm⁻¹, 4.7 km/s, 29 ps, 1.6%. The modes nearest Γ also stand for the longer waves that the mesh misses, so their shares, and those of the lowest frequencies, depend on the mesh.", "It would be 6% higher without four-phonon scattering, the same with one isotope of each element, and 3% lower by relaxation times, which treat every collision as resisting the flow. Tunnelling between modes gives 2% of it, or 0.37 W/(m K), which is left out of the shares of the heat above. Our own correction for the longest sound waves, which phono3py's mesh samples poorly, gives 10% of the conductivity. In grains of 100 nm, whose walls scatter every phonon, it is 12.6 W/(m K), or 66% as much. That includes 0.39 W/(m K) of tunnelling, which was calculated again with the walls' scattering added to the modes' widths. Of the heat in those grains, tunnelling aside, half is carried below 182 cm⁻¹ and nine tenths below 415, and the lowest three branches carry 14%. With tunnelling, the conductivity within such a grain is 16.0 W/(m K) along a, 19.1 along b and 2.87 along c.", "By the fitted force constants, the lowest optical mode at Γ is 44 cm⁻¹, moving the atoms mostly along b, with 56% of its kinetic energy on P (31% on P1 and 25% on P2) and 44% on N (13% on N5 and 12% on N4); and the lowest mode of the waves that double the cell, at q = (0, 0, 1/2), is 27 cm⁻¹, moving the atoms mostly along b, with 49% of its kinetic energy on P (25% on P1 and 24% on P2), 39% on N (11% on N5 and 11% on N4) and 13% on Sr. Under 40 cm⁻¹ the fit can be off by tens of cm⁻¹, and can hide a weak instability. A mode can be low because its atoms are heavy, so these shares needn't show which atom is held most loosely.", "A separate calculation of its harmonic spectrum, by frozen waves, found no imaginary mode at its own wavevectors."]}, "run_times": {"this_property": ["Drawing of randomly displaced supercells: 4 s on 4 vCPUs (AMD EPYC).", "r²SCAN single point, 40 runs: from 10 s (138 atoms, 3 k-points) to 41 s (230 atoms, 4 k-points) on 16 vCPUs (AMD EPYC), summing to 15 min.", "r²SCAN DFPT permittivity and Born charges with their ground state (46 atoms, 21 k-points, further k-points of its own for the field's response): 33 s on 16 vCPUs (AMD EPYC).", "phono3py and FourPhonon, phonon Boltzmann transport with three-phonon scattering and randomly sampled four-phonon processes, after a fit of force constants to given forces (46 atoms, 90 three-phonon q-points): 13 min on 16 vCPUs (AMD EPYC).", "Together these used 7.6 vCPU-hours."]}}